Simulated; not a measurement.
{"reaction": "VO(NEt2)3 → VO(NEt2)2 + NEt2", "what": "Loss of NEt2 from tris(diethylamido)oxovanadium as a radical, in the gas", "ligands": {"NEt2": "diethylamido"}, "about": "Each species is calculated as one uncharged molecule in vacuum, in its lowest form found, whatever its form in a real solid, liquid or vapour. Molecules are chosen to fill series, and some have never been made.", "series": ["Loss of NEt2 from MO(NEt2)3 as a radical, in the gas", "Loss of X from V(O)X3 as a radical, in the gas"], "method": {"program": "The DFT code, in Gaussian basis sets, with all electrons and scalar relativity (X2C).", "structures": "Shapes, conformers and spins were searched with the learned potential OrbMol-v2. The lowest few of each spin were then relaxed in PBE0-D3(BJ), which also gave the harmonic vibrations. That used x2c-TZVPPall on C and H, and the energies' basis on other atoms.", "energies": "Single points on those structures, each with a search for lower electronic states, in x2c-TZVPPall (quadruple zeta from K on) with added diffuse functions, and with no counterpoise correction. Open shells are unrestricted, and so is a singlet where that lowers it. Each species has the spin that is lowest in ωB97M-V, which is the main method. ωB97M(2) is a double hybrid. Its second-order term can fail badly for a partly filled d shell, above all in the first row.", "thermal_terms": "An ideal gas at 1 bar, of rigid rotors with PBE0-D3(BJ)'s unscaled harmonic vibrations. The entropy of modes under about 100 cm⁻¹ is damped by Grimme's formula. Only one conformer counts, so entropies and free energies of floppy molecules are rough. All the methods share these terms, and the spin–orbit shift.", "charges_and_bond_orders": "Intrinsic charges and spin populations come from the DFT code's own form of intrinsic atomic orbitals, and bond orders are Wiberg–Mayer indices in similar orbitals.", "spin_orbit_coupling": "Only degenerate radicals' first-order lowering is counted, from their PBE0 orbitals, or for a free atom from the DFT code's built-in PBE atom."}, "check_against_measurements": "This reaction counts as unchecked, as the check had too few cases like it. On 30 measured transition metals' bond enthalpies (nearly all to F, Cl or methyl, and none of them to Zr or Hf), ωB97M-V is off by a mean of 18 kJ/mol (4.8%), and passes the marks that were set beforehand.", "check_of_the_search": "Of 139 random reactions that were searched again, with 2.5 times the effort and other random starts, 0 of 263 species and 2 of 32 saddles came out over 4 kJ/mol lower. The largest fall in a barrier was 41 kJ/mol (13%). The reaction enthalpies moved by a mean of 0.1 kJ/mol (0.04%). That leaves out 1 whose repeat hadn't ended.", "products_less_reactants": {"enthalpy_at_298_K_kJ_per_mol": {"ωB97M-V": 267.4, "PBE0-D3(BJ)": 270.0, "r²SCAN-D4": 286.6, "ωB97M(2)": 316.1}, "agreement": "The 4 values agree on its sign. They span 49 kJ/mol, or 18% of ωB97M-V's.", "its_parts_kJ_per_mol": {"ωB97M-V electronic energy": 279.8, "spin–orbit shift": 0.0, "PBE0-D3(BJ) zero-point energy": -14.5, "heating to 298 K": 2.0}, "PBE0-D3(BJ)_entropy_at_298_K_J_per_mol_K": 218, "ωB97M-V_Gibbs_energy_at_1_bar_kJ_per_mol": {"298 K": 202, "500 K": 157, "700 K": 113}, "D3(BJ)_dispersion's_part_of_PBE0's_value_kJ_per_mol": 36.6}, "the_broken_bond_in_PBE0-D3(BJ)": {"ligand": "NEt2", "distances_Å": {"V–N": 1.852}, "bond_order": 0.95, "relaxed_force_constant_N_per_m": 332, "ligand's_intrinsic_charge_e": -0.26, "ligand's_Bader_charge_e": -0.42, "electronic_energy_to_part_the_unrelaxed_fragments_kJ_per_mol": 331, "their_relaxation_afterwards_kJ_per_mol": {"the rest": -32, "the ligand": -17}}, "ceilings_on_the_rate": {"method": "A rough ceiling, as no path was searched: the equilibrium constant, times the rate at which the two products would rejoin if every collision of hard spheres 5 Å across did so, and at most kT/h. A barrier to rejoining, a change of spin or the need to line up makes the real rate lower, perhaps by powers of ten. It's the forward rate alone, in the high-pressure limit, so a small molecule at a reactor's pressure can be far slower, and a surface far faster. The rates aren't checked against measurements, and an error of 10 kJ/mol changes one 8-fold at 300 °C. The methods share their entropies, whose error can be tenfold too, and isn't in the spread.", "200 °C": {"log10_of_the_rate_per_s": {"ωB97M-V": -8.3, "PBE0-D3(BJ)": -8.6, "r²SCAN-D4": -10.4, "ωB97M(2)": -13.7}, "spread_across_methods_in_powers_of_ten": 5.4, "in_ωB97M-V": {"set_by": "the products' parting", "ΔH_kJ_per_mol": 266, "log10_of_the_prefactor_of_exp(−ΔH/RT)_per_s": 21.1}}, "300 °C": {"log10_of_the_rate_per_s": {"ωB97M-V": -3.2, "PBE0-D3(BJ)": -3.4, "r²SCAN-D4": -4.9, "ωB97M(2)": -7.6}, "spread_across_methods_in_powers_of_ten": 4.4, "in_ωB97M-V": {"set_by": "the products' parting", "ΔH_kJ_per_mol": 265, "log10_of_the_prefactor_of_exp(−ΔH/RT)_per_s": 21.0}}, "400 °C": {"log10_of_the_rate_per_s": {"ωB97M-V": 0.4, "PBE0-D3(BJ)": 0.2, "r²SCAN-D4": -1.0, "ωB97M(2)": -3.3}, "spread_across_methods_in_powers_of_ten": 3.8, "in_ωB97M-V": {"set_by": "the products' parting", "ΔH_kJ_per_mol": 263, "log10_of_the_prefactor_of_exp(−ΔH/RT)_per_s": 20.9}}}, "species": [{"species": "VO(NEt2)3", "name": "tris(diethylamido)oxovanadium", "formula": "C12H30N3OV", "spin": "singlet", "starts_relaxed": {"by the learned potential": 52, "by DFT, until clearly higher": 2}, "in_PBE0-D3(BJ)": {"bonds_to_the_centre": [{"ligand": "O", "count": 1, "distances_Å": {"V–O": 1.571}, "bond_order": 1.98, "relaxed_force_constant_N_per_m": 808, "ligand's_intrinsic_charge_e": -0.55}, {"ligand": "NEt2", "count": 3, "distances_Å": {"V–N": 1.852}, "bond_order": 0.95, "relaxed_force_constant_N_per_m": 332, "ligand's_intrinsic_charge_e": -0.26}], "angles_degrees": {"N–V–N": [109, 111], "N–V–O": [107, 108, 113]}, "centre's_charge_e": {"intrinsic": 1.32, "Bader": 2.1}, "dipole_moment_D": 2.75, "highest_filled_level_eV": -5.65, "orbital_gap_eV": 4.71, "zero_point_energy_kJ_per_mol": 1105.8, "entropy_at_298_K_J_per_mol_K": 669, "strongest_harmonic_infrared_bands_[cm⁻¹,km/mol]": [[627, 159], [1045, 179], [1091, 184], [2979, 149], [3124, 181]], "atoms_Å": "V 0.000 0.000 0.000; O 0.390 -0.472 -1.447; C -2.943 -1.677 -1.410; C -2.013 -2.060 -0.269; N -1.529 -0.922 0.494; C -2.488 -0.353 1.419; C -2.791 -1.232 2.624; H -2.413 -1.045 -2.125; H -3.821 -1.137 -1.054; H -3.293 -2.569 -1.935; H -1.152 -2.594 -0.674; H -2.521 -2.762 0.403; H -3.425 -0.116 0.897; H -2.104 0.609 1.769; H -1.882 -1.455 3.185; H -3.244 -2.180 2.332; H -3.491 -0.726 3.292; C -2.308 2.628 -1.382; C -0.796 2.483 -1.284; N -0.379 1.802 -0.074; C -0.242 2.661 1.084; C 1.106 3.360 1.150; H -2.779 1.643 -1.406; H -2.712 3.174 -0.527; H -2.588 3.168 -2.289; H -0.428 1.921 -2.144; H -0.326 3.475 -1.329; H -1.051 3.403 1.085; H -0.379 2.075 1.999; H 1.282 3.962 0.256; H 1.904 2.619 1.223; H 1.161 4.020 2.018; C 3.289 0.000 -0.327; C 2.772 -0.518 0.998; N 1.363 -0.266 1.225; C 0.973 -0.411 2.613; C 1.007 -1.844 3.120; H 3.105 1.072 -0.425; H 2.806 -0.500 -1.165; H 4.365 -0.171 -0.395; H 2.991 -1.592 1.074; H 3.331 -0.037 1.815; H 1.625 0.220 3.235; H -0.040 -0.018 2.744; H 0.358 -2.472 2.507; H 2.016 -2.256 3.085; H 0.662 -1.894 4.155"}}, {"species": "VO(NEt2)2", "name": "bis(diethylamido)oxovanadium", "formula": "C8H20N2OV", "spin": "doublet", "⟨S²⟩_in_ωB97M-V": 0.764, "starts_relaxed": {"by the learned potential": 48, "by DFT, until clearly higher": 2}, "in_PBE0-D3(BJ)": {"bonds_to_the_centre": [{"ligand": "O", "count": 1, "distances_Å": {"V–O": 1.573}, "bond_order": 2.0, "relaxed_force_constant_N_per_m": 815, "ligand's_intrinsic_charge_e": -0.58}, {"ligand": "NEt2", "count": 2, "distances_Å": {"V–N": 1.866}, "bond_order": 0.97, "relaxed_force_constant_N_per_m": 314, "ligand's_intrinsic_charge_e": -0.31}], "angles_degrees": {"N–V–N": [128], "N–V–O": [116]}, "centre's_charge_e": {"intrinsic": 1.2, "Bader": 1.81}, "centre's_intrinsic_spin_population": 1.22, "dipole_moment_D": 3.45, "highest_filled_level_eV": -6.03, "orbital_gap_eV": 4.82, "zero_point_energy_kJ_per_mol": 738.8, "entropy_at_298_K_J_per_mol_K": 550, "strongest_harmonic_infrared_bands_[cm⁻¹,km/mol]": [[1078, 275], [1225, 112], [2984, 201], [3053, 101], [3126, 114]], "atoms_Å": "V 0.000 0.000 0.000; O 0.771 -0.729 1.161; C 0.600 2.073 2.487; C 0.447 2.740 1.138; N -0.015 1.864 0.073; C -0.436 2.619 -1.094; C 0.695 3.333 -1.821; H 0.901 2.816 3.228; H -0.342 1.627 2.812; H 1.349 1.283 2.462; H -0.272 3.567 1.225; H 1.403 3.199 0.857; H -1.201 3.351 -0.796; H -0.920 1.945 -1.803; H 1.469 2.621 -2.114; H 0.316 3.820 -2.722; H 1.158 4.100 -1.199; C -0.967 -0.210 -3.667; C -1.613 -0.526 -2.326; N -0.701 -1.091 -1.342; C -0.512 -2.514 -1.566; C 0.478 -3.187 -0.645; H -1.705 0.189 -4.366; H -0.172 0.529 -3.548; H -0.528 -1.100 -4.119; H -2.071 0.382 -1.921; H -2.447 -1.224 -2.474; H -1.488 -3.012 -1.476; H -0.190 -2.671 -2.604; H 0.177 -3.104 0.399; H 0.551 -4.245 -0.904; H 1.471 -2.744 -0.735"}}, {"species": "NEt2", "name": "diethylaminyl radical", "formula": "C4H10N", "smiles": "CC[N]CC", "spin": "doublet", "⟨S²⟩_in_ωB97M-V": 0.754}], "run_times": ["search over shapes, conformers and spins, with the learned potential OrbMol-v2, 3 runs (15 to 47 atoms): 29 to 494 s each on 4 vCPUs (AMD EPYC, Intel Xeon).", "PBE0-D3(BJ) relaxations and vibrations, in the DFT code, 2 runs (32 to 47 atoms): 1,049 to 1,459 s each on 16 vCPUs (AMD EPYC).", "single points in four functionals, with PBE0's charges and bond orders, in the DFT code, 2 runs (32 to 47 atoms): 359 to 701 s each on 16 vCPUs (AMD EPYC).", "PBE0-D3(BJ) relaxations and vibrations, in the DFT code (15 atoms): 48 s on 4 vCPUs (AMD EPYC).", "single points in four functionals, with PBE0's charges and bond orders, in the DFT code (15 atoms): 64 s on 4 vCPUs (AMD EPYC).", "PBE0-D3(BJ) single points of the two unrelaxed fragments, in the DFT code (32 atoms): 31 s on 16 vCPUs (AMD EPYC)."]}